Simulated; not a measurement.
{"formula": "Ba3Cr2O8", "space_group": "Cc", "property": "magnetic ordering temperature, exchange couplings and magnons", "method": {"name": "r²SCAN+U (U = 1 eV on Cr) fit to collinear orders' energies, with a classical Monte Carlo", "program": "The DFT code and UppASD 6.0.2", "known_error": "On oxides and fluorides with a U it was mostly too low, and came within a quarter of the measured ordering temperature for 7 of 9 in our first test but only 1 of 11 in a second, where it gave 0.1 to 2 times the measured one, and it was far too high for a ferromagnetic iodide."}, "notes": ["The couplings are from the energies of collinear orders, with the relaxed crystal held. 23 runs were made, in cells of up to 52 atoms. The k-meshes have 30 to 50 points.", "The Curie–Weiss temperature is much rougher than an ordering temperature, and can have the wrong sign where couplings compete.", "A coupling's neighbours are the number of such pairs that an atom of its first site has, on average.", "With the same couplings, quantum spins S would have mean-field and Curie–Weiss temperatures (S + 1)/S times as large as these classical ones.", "With a U the couplings and magnons may still be too strong. Classical spins order too low, which can hide that in the temperature.", "An element's sites are numbered as they come in the structure.", "The remaining notes are on the crystal's structure and ground state.", "r²SCAN+U can choose the wrong magnetic order, or give one to a crystal that really has none."], "structure": {"cell": {"a": 9.961, "b": 5.748, "c": 14.628, "beta": 103.05}, "sites": [["Ba", "4a", 0, 0.238, 0], ["Ba", "4a", 0.0916, 0.2512, 0.3088], ["Ba", "4a", 0.3861, 0.2512, 0.1911], ["Cr", "4a", 0.1922, 0.2483, 0.6102], ["Cr", "4a", 0.2854, 0.2507, 0.8897], ["O", "4a", 0.1112, 0.2495, 0.8461], ["O", "4a", 0.1285, 0.4928, 0.651], ["O", "4a", 0.1287, 0.0078, 0.6546], ["O", "4a", 0.138, 0.2288, 0.4929], ["O", "4a", 0.3084, 0.2674, 0.0071], ["O", "4a", 0.3548, 0.4875, 0.8473], ["O", "4a", 0.3555, 0.0099, 0.8516], ["O", "4a", 0.3666, 0.2523, 0.6494]], "relaxed_in": "r²SCAN+U (U = 1 eV on Cr)", "starting_structure": "a calculated one from the Materials Project"}, "values": {"curie_temperature_K": 15, "mean_field_temperature_K": 21, "curie_weiss_temperature_K": 21, "model_keeps_the_order": true, "magnon_bandwidth_meV": 19, "spin_wave_stiffness_meV_Å2": 44, "exchange_stiffness_pJ_per_m": 0.17, "mean_spins_with_what_they_induce_μB": {"Cr1": 1.0, "Cr2": 1.0}, "chief_couplings": [{"pair": "Cr1–Cr2", "distance_Å": 3.98, "neighbours": 1, "J_meV": 2.05}, {"pair": "Cr1–Cr2", "distance_Å": 4.57, "neighbours": 1, "J_meV": 0.35}, {"pair": "Cr1–Cr2", "distance_Å": 4.57, "neighbours": 1, "J_meV": 0.31}, {"pair": "Cr1–Cr2", "distance_Å": 6.99, "neighbours": 1, "J_meV": 0.25}, {"pair": "Cr1–Cr2", "distance_Å": 7.34, "neighbours": 1, "J_meV": 0.66}, {"pair": "Cr1–Cr1", "distance_Å": 5.75, "neighbours": 2, "J_meV": 0.62}, {"pair": "Cr1–Cr1", "distance_Å": 5.75, "neighbours": 2, "J_meV": 0.26}, {"pair": "Cr2–Cr2", "distance_Å": 5.75, "neighbours": 2, "J_meV": 0.53}, {"pair": "Cr2–Cr2", "distance_Å": 5.75, "neighbours": 2, "J_meV": 0.36}]}, "measured": ["The measured Weiss temperature is −6.6 K, by magnetic susceptibility, on a polycrystal, for the crystal whose published structure has space group R-3m (Nakajima et al., Journal of the Physical Society of Japan, 2006).", "A measured Weiss temperature is the intercept of a fit, and depends on the range that is fitted and on the crystal field as well as on the exchange.", "Measured on Ba3Cr2O8 (R-3m): Curie-Weiss temperature -6.6 K (by magnetic susceptibility, on a polycrystal)."], "ground_state": {"method": "r²SCAN+U", "program": "dft", "energy_above_hull_meV_per_atom": 0, "magnetic_order": "ferromagnetic"}, "notes_on_the_results": {"notes": ["They are fitted to E = −Σ J e·e over pairs of unit vectors, so a positive J favours parallel spins. There are 16 couplings, out to 7.9 Å, which take in those of longer bonds. Of the couplings, 7 are too small to tell from none, and taken as none. The fit has no separate term for 9 bonds within that reach, the shortest at 7.00 Å, so their couplings are either missing or taken in by others. The fit misses the energies by 0.03 meV per spin, where those energies span 4.6 meV per spin.", "All of one atom's couplings add up to: Cr1 +5.38, Cr2 +5.40 meV.", "In the model this order is stable against every small turn, so no spiral, canting or other order lies lower.", "The magnons are from linear spin-wave theory without anisotropy. Their stiffness is the geometric mean of three principal values that run from 36 to 57 meV Å².", "The remaining notes are on the crystal's structure and ground state.", "The crystal's relaxation began in space group P1 with 26 atoms in the primitive cell, and ended within 0.03 Å of the higher symmetry of space group Cc.", "In our tests on oxides of tetravalent or pentavalent Cr, so narrow a gap in r²SCAN with a U was typically a quarter of HSE06's. So it may be several times too narrow, though the only one that we could set against measurement was too wide."]}, "run_times": {"this_property": ["r²SCAN+U single point, 23 runs (spin-polarised): from 39 s (26 atoms, 50 k-points) to 91 s (52 atoms, 30 k-points) on 16 vCPUs (AMD EPYC), summing to 25 min.", "UppASD, classical Heisenberg Monte Carlo temperature scan with the model's ground state and spin waves (4 spins and 18 couplings per cell, supercells of some thousands of spins): 16 s on 16 vCPUs (Intel Xeon).", "Together these used 6.6 vCPU-hours."]}}